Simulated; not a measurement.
{"formula": "Y2RuIrGa4", "space_group": "Amm2", "property": "relaxed structure and formation energy", "method": {"name": "r²SCAN", "program": "dft", "known_error": "On alloys and other crystals with few anions or none in our tests, it missed measured formation enthalpies by 0.05 eV per atom and volumes by 1.5% on average. Its competing phases and elements may have used any of our builds. Put on one zero, their energies agreed within 0.13 meV per atom in nine of ten, but about one magnetic run in fifty ended in another state."}, "notes": ["A learned potential took the relaxation's first steps, and DFT finished it. No distortion of lower symmetry was looked for, except any that an order of spins or orbitals brings, so the crystal may be unstable against one.", "The values with spin–orbit coupling rest on a further run, with no atom moved. All the others leave it out.", "The hull is built from a list of measured and predicted phases of these elements, in the same method. Most of those were relaxed by a learned potential and then loosely by DFT, which in a few left the potential's cell as it was.", "In our tests the cohesive energies of 22 transition metals missed by 0.4 eV per atom on average, and a compound carries its elements' errors in proportion.", "The states at the Fermi level are averaged over about 0.1 eV.", "A label such as Y1 counts that element's sites, in the structure's order.", "The formation energy is relative to hcp Y (ferromagnetic in r²SCAN, unlike the real metal; the moments lower that metal by about 40 meV per Y atom), hcp Ru, fcc Ir and α-Ga.", "Our list of phases has no other structure of this formula, so none was compared."], "values": {"formation_energy_eV_per_atom": -0.707, "energy_above_hull_meV_per_atom": 54, "cohesive_energy_eV_per_atom": 4.83, "band_gap_eV": 0.0, "states_at_fermi_level_per_eV_per_atom": 0.7, "unenhanced_sommerfeld_coefficient_mJ_per_K2_per_mol_of_atoms": 1.65, "density_g_per_cm3": 8.54, "volume_Å3_per_atom": 18.23, "magnetic_order": "none", "formation_energy_with_spin_orbit_eV_per_atom": -0.706, "band_gap_with_spin_orbit_eV": 0.0, "states_at_fermi_level_with_spin_orbit_per_eV_per_atom": 0.68, "dimensions_of_bonding": 3, "is_polar": true, "nearest_neighbours_Å": {"Ir–Ga": 2.59, "Ru–Ga": 2.59, "Y–Ru": 2.86, "Y–Ir": 2.89}, "neighbours": {"Y1": "3 Ru (1 at 2.86 and 2 at 3.08 Å) and 10 Ga (4 at 3.03, 2 at 3.16 and 4 at 3.33 Å)", "Y2": "3 Ir (1 at 2.89 and 2 at 3.06 Å) and 10 Ga (4 at 3.02, 2 at 3.13 and 4 at 3.36 Å)", "Ru": "6 Ga at 2.59 Å and 3 Y (1 at 2.86 and 2 at 3.08 Å)", "Ir": "6 Ga (4 at 2.59 and 2 at 2.61 Å) and 3 Y (1 at 2.89 and 2 at 3.06 Å)", "Ga1": "2 Ru at 2.59 Å, 4 Ga (1 at 2.61, 1 at 2.92 and 2 at 3.20 Å), 1 Ir at 2.61 Å and 5 Y (2 at 3.02, 1 at 3.16 and 2 at 3.33 Å)", "Ga2": "2 Ir at 2.59 Å, 1 Ru at 2.59 Å, 4 Ga (1 at 2.62, 1 at 2.92 and 2 at 3.20 Å) and 5 Y (2 at 3.03, 1 at 3.13 and 2 at 3.36 Å)"}, "shortest_distances_of_other_pairs_Å": {"Y–Y": 3.72}, "lowest_mixture_of_other_formulas": [{"formula": "Y2Ru5Ga9", "space_group": "I4/mmm", "share_of_atoms": 0.4, "formation_energy_eV_per_atom": -0.569, "structure_is_by_analogy": true}, {"formula": "Y6Ir5Ga7", "space_group": "P6_3/mcm", "share_of_atoms": 0.35, "formation_energy_eV_per_atom": -0.924, "structure_is_by_analogy": true}, {"formula": "Y3IrGa5", "space_group": "P-62m", "share_of_atoms": 0.25, "formation_energy_eV_per_atom": -0.837, "structure_is_by_analogy": true}], "energy_above_that_mixture_meV_per_atom": 54}, "structure": {"cell": {"a": 6.721, "b": 4.276, "c": 10.151}, "sites": [["Y", "2a", 0, 0, 0], ["Y", "2b", 0.5, 0, 0.1582], ["Ru", "2a", 0, 0, 0.2822], ["Ir", "2b", 0.5, 0, 0.8735], ["Ga", "4c", 0.1939, 0, 0.7159], ["Ga", "4c", 0.3052, 0, 0.4382]], "relaxed_in": "r²SCAN", "before_relaxation": {"source": "a calculated one from the Open Quantum Materials Database", "space_group": "Amm2", "cell": {"a": 6.804, "b": 4.284, "c": 10.174}, "sites": [["Y", "2a", 0, 0, 0], ["Y", "2b", 0.5, 0, 0.1558], ["Ru", "2a", 0, 0, 0.2829], ["Ir", "2b", 0.5, 0, 0.8705], ["Ga", "4c", 0.1946, 0, 0.7149], ["Ga", "4c", 0.3038, 0, 0.4384]]}}, "notes_on_the_results": {"notes": ["No lower state came from starting with parallel or opposed spins."]}, "run_times": {"relaxation_and_ground_state": ["The learned potential PET-MAD, first guess at the structure, which DFT may not use (8 atoms): 11 s on 4 vCPUs (AMD EPYC).", "r²SCAN single point, 8 runs (8 atoms): from 10 s (240 k-points, light settings) to 30 s (240 k-points, spin-polarised, light settings) on 4 vCPUs (AMD EPYC), summing to 2.5 min.", "r²SCAN single point, 4 runs (16 atoms, spin-polarised, light settings): from 17 s (120 k-points) to 28 s (160 k-points) on 16 vCPUs (AMD EPYC), summing to 93 s.", "r²SCAN relaxation (8 atoms, 300 k-points, 7 steps): 9 s on 16 vCPUs (AMD EPYC).", "r²SCAN single point with band energies (8 atoms, 288 k-points, bands at 262 k-points): 13 s on 16 vCPUs (AMD EPYC).", "r²SCAN single point with density of states (8 atoms, 144 k-points, 1,152-point k-mesh for the density of states): 35 s on 4 vCPUs (AMD EPYC).", "r²SCAN+SOC single point with density of states (8 atoms, 144 k-points, 1,152-point k-mesh for the density of states): 33 s on 16 vCPUs (AMD EPYC).", "Together these used 53 vCPU-minutes."]}}